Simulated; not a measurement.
{"formula": "BSb", "space_group": "F-43m", "property": "the gap in a hybrid made for molecules, with unscreened exchange at long range", "method": {"name": "a long-range corrected hybrid, starting from the crystal as relaxed in r²SCAN", "program": "dft", "settings": {"hybrid": "LC-wPBE"}, "run_in": "LC-ωPBE", "as_run": ["The DFT code calculated the crystal as relaxed in r²SCAN, with no atom moved, in LC-ωPBE, which has no exact exchange at short range and 100% at long range, on PBE."], "in_general": "CAM-B3LYP (Yanai et al., 2004) and LC-ωPBE (Vydrov and Scuseria, 2006) lack a crystal's screening. Spin–orbit coupling and zero-point motion are left out. Allowing for those, in our tests CAM-B3LYP's gaps were 1 to 3 eV too wide in semiconductors and main-group oxides, and LC-ωPBE's 4 to 5, reaching 5 and 7 with partly filled d shells. CAM-B3LYP was within about 1 eV in alkali halides and alkaline-earth fluorides. The DFT code gives the levels and the moments. Our own scripts find the band edges, taking levels between the k-mesh's points from a like hybrid of shorter range."}, "notes": ["The DFT code calculated the crystal as relaxed in r²SCAN, with no atom moved, in LC-ωPBE, which has no exact exchange at short range and 100% at long range, on PBE."], "structure": {"cell": {"a": 5.248}, "sites": [["B", "4a", 0, 0, 0], ["Sb", "4c", 0.25, 0.25, 0.25]], "relaxed_in": "r²SCAN", "starting_structure": "a calculated one from the Materials Project"}, "values": {"band_gap_by_LC-ωPBE_in_eV": 5.36}, "notes_on_the_results": {"notes": ["Band gap (LC-ωPBE): 5.36 eV, indirect, from Γ to X. The least direct gap is 7.96 eV, at Γ. r²SCAN's own gap is 0.86 eV, and its least direct gap is 2.85 eV."]}, "run_times": {"this_calculation": ["LC-ωPBE single point (2 atoms, 432 k-points): 20 s on 16 vCPUs (Intel Xeon).", "The DFT code, double-range-separated hybrid single point with band energies, 2 runs (2 atoms, 432 k-points, bands at 1 k-point): 18 to 41 s each on 16 vCPUs (Intel Xeon).", "Together these used 21 vCPU-minutes."]}}